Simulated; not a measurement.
{"formula": "Y4SbAs2Te", "space_group": "P2/m", "property": "Mössbauer parameters", "of": {"nucleus": "121Sb"}, "method": {"name": "r²SCAN+rVV10", "program": "dft", "known_error": "In our tests its isomer shifts missed 16 measured ones by 0.5 mm/s on average, and its quadrupole couplings missed 83 measured ones of various elements, three of them Sb's, by 10% in the median."}, "notes": ["The parameters are for atoms at rest. Velocities are for the γ ray of 37.13 keV. The coupling is eQVzz, for the ground level's tabulated quadrupole moment Q of −543 mb (Stone, IAEA, INDC(NDS)-0833, 2021).", "The isomer shift is against InSb, from the density at the nucleus by a straight line that is fitted to the measured shifts of 16 sites. In our tests that line put InSb itself at +0.47 mm/s, and not at zero. How well it ranks similar crystals hasn't been tested.", "Spin–orbit coupling is left out, which can move the gradients at and beside Sb and Te. In our tests it moved some heavy elements' by next to nothing, and Bi's in Bi₂Se₃ by over half.", "Where the asymmetry is near 1, the signs and Vzz's axis say little."], "caution": "Some of these results are doubtful; see the notes after them.", "structure": {"cell": {"a": 7.294, "b": 4.206, "c": 7.378, "beta": 109.15}, "sites": [["Y", "2m", 0.2373, 0, 0.7255], ["Y", "2n", 0.2531, 0.5, 0.2705], ["Sb", "1a", 0, 0, 0], ["As", "1f", 0, 0.5, 0.5], ["As", "1g", 0.5, 0, 0.5], ["Te", "1e", 0.5, 0.5, 0]], "relaxed_in": "r²SCAN+rVV10", "starting_structure": "a calculated one from the Alexandria database"}, "values": {"sites": {"Sb": {"isomer_shift_mm_per_s": 1.59, "quadrupole_coupling_mm_per_s": 0.38, "Vzz_1e21_V_per_m2": 0.88, "asymmetry": 1.0}}}, "ground_state": {"method": "r²SCAN+rVV10", "program": "dft", "energy_above_hull_meV_per_atom": 10, "magnetic_order": "none"}, "notes_on_the_results": {"notes": ["At Sb, a coarser mesh of k-points changes the quadrupole coupling by 0.05 mm/s.", "At Sb the asymmetry is so near 1 that the quadrupole coupling and Vzz have no sign.", "By Löwdin's projections, Sb's valence shell holds 1.51 s and 4.03 p electrons, of which the p orbital along the axis of Vzz holds 1.34 electrons, and the two across it 1.34 each on average. These counts move charge from anions to cations, so they compare only between sites with like neighbours, and to about 0.03 electron. In our tests an imbalance of under 0.2 electron followed the gradient poorly. In a few test crystals an s electron was worth about −19 mm/s of shift, and a p electron +1."]}, "run_times": {"this_property": ["r²SCAN+rVV10 single point with electric field gradients, 2 runs (8 atoms): 21 s (864 k-points) and 35 s (1,936 k-points) on 16 vCPUs (AMD EPYC).", "r²SCAN+rVV10 single point (8 atoms, 420 k-points): 14 s on 16 vCPUs (AMD EPYC).", "Together these used 19 vCPU-minutes."]}}